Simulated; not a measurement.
{"formula": "Ta3SiN4", "space_group": "Pm-3m", "property": "Raman spectrum", "method": {"name": "harmonic modes at Γ, from force constants by perturbation theory in r²SCAN", "program": "The DFT code, with our own scripts for the modes and their symmetries", "known_error": "In our tests on 8 metals, half of 23 measured Raman lines were met within 2.1%, but three were 13 to 15% off; none of those crystals had an imaginary mode at Γ."}, "notes": ["The k-points can move a metal's low modes far: in our tests a denser mesh raised one by half in one metal, and made a large imaginary one real in another.", "The values leave out spin–orbit coupling."], "caution": "Some of these results are doubtful; see the notes after them.", "values": {"lines_allowed_by_symmetry": 0, "strongest_line_cm-1": null, "strongest_line_percent_of_area": null, "strongest_line_efficiency_1e-9_per_cm_per_sr": null, "total_efficiency_1e-9_per_cm_per_sr": null, "lines": [], "optical_modes_by_where_symmetry_allows_them": {"infrared": "5T1u", "neither Raman nor infrared": "2T2u"}}, "structure": {"cell": {"a": 4.391}, "sites": [["Ta", "3c", 0, 0.5, 0.5], ["Si", "1a", 0, 0, 0], ["N", "1b", 0.5, 0.5, 0.5], ["N", "3d", 0.5, 0, 0]], "relaxed_in": "r²SCAN", "starting_structure": "an ordered model of a disordered alloy, made by putting other elements into a structure from the Materials Project or the Crystallography Open Database and relaxing it with the learned potential PET-OMat"}, "ground_state": {"method": "r²SCAN", "program": "dft", "energy_above_hull_meV_per_atom": 782, "magnetic_order": "none"}, "notes_on_the_results": {"notes": ["There is no first-order Raman line. Weaker scattering by pairs of phonons isn't calculated.", "No strongest line or area counts as a value, since the structure is unstable as calculated.", "An imaginary frequency means that in r²SCAN the crystal would distort along that vibration. Moving the atoms along the vibration at 438i cm⁻¹ would lower the space group to P4mm, R3m or Amm2, or further, depending on how its components are combined.", "An imaginary mode, T1u at 438i cm⁻¹, isn't Raman-active, and so isn't among the lines.", "Its harmonic spectrum, by frozen waves, has a mode of 618i cm⁻¹ at R, so the crystal may distort at 0 K, and all of this is for the undistorted structure."]}, "run_times": {"this_property": ["r²SCAN DFPT Γ-point phonons with their ground state (8 atoms, 11×11×11 k-mesh): 2.6 min on 16 vCPUs (AMD EPYC)."]}}